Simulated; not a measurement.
{"formula": "FePd2Au2", "space_group": "I4/mmm", "property": "orbital make-up of the electronic states", "method": {"name": "r²SCAN, with Löwdin's projections of the states", "program": "our DFT code", "known_error": "In our tests on 61 crystals, our DFT code and VASP agreed within 0.05 eV on a centre and 1 point on a share nine times in ten, but another choice of orbitals often changes a share by 10 to 60% of itself, and typically moves a centre by 0.1 eV, or by 0.3 for an early metal's d and 0.7 for a metal's p."}, "notes": ["Our DFT code projects the states on free atoms' orbitals, made orthogonal by Löwdin's method, and our own script averages over energy, so counts and shares are approximate.", "A shell's centre is the mean energy of the middle 80% of its filled states, over all its element's atoms, and its marks are the means around their 10% and 90% points. Its count includes its share of the bonds, so a formally empty shell has one too.", "Energies are from the Fermi level, and states are counted down to −12 eV. A shell may have gaps between its marks, so its centre is a mean and needn't be a level. Weight in a distant band can pull a mark far out, and the centre too.", "Densities of states are of both spins, and are converged to about 5%, except beside narrow peaks and in dips. Those at the Fermi level are averaged over about 0.1 eV, so beside a steep edge they take in its tail.", "The rest of the states lies in shells that aren't named, such as most elements' outer s, or in no orbital, as between the atoms. Most metals' empty p shells aren't projected on, so their neighbours' counts and shares take in part of that weight.", "These states are calculated without spin–orbit coupling, which would split Au 5d.", "The remaining notes are on the crystal's structure and ground state.", "r²SCAN puts the magnetic metals Cr, Fe and Co too low in energy beside many of their compounds, so one that has been made can seem unstable, most of all where that element is among its competing phases.", "r²SCAN can give a metal moments that are too large, or that the real one lacks, and can choose the wrong order."], "caution": "The crystal's structure or ground state is in some doubt; see the notes after the results.", "structure": {"cell": {"a": 2.907, "c": 18.445}, "sites": [["Fe", "2a", 0, 0, 0], ["Pd", "4e", 0, 0, 0.4142], ["Au", "4e", 0, 0, 0.1939]], "relaxed_in": "r²SCAN", "starting_structure": "a calculated one from the Alexandria database"}, "values": {"filled_shells": {"Fe 3d": {"electrons_per_atom": 6.4, "centre_eV": -3.79, "lower_mark_eV": -5.5, "upper_mark_eV": -1.1}, "Pd 4d": {"electrons_per_atom": 9.4, "centre_eV": -3.03, "lower_mark_eV": -5.2, "upper_mark_eV": -1.3}, "Au 5d": {"electrons_per_atom": 9.8, "centre_eV": -4.12, "lower_mark_eV": -6.1, "upper_mark_eV": -2.0}}, "states_at_the_fermi_level_per_eV_per_atom": 0.4, "mean_states_per_eV_per_atom_in_ranges_from_the_fermi_level": {"−1.5 to 0 eV": 0.7, "−0.3 to 0 eV": 0.51, "0 to 0.3 eV": 0.39, "0 to 1.5 eV": 0.62}, "shares_at_the_fermi_level_percent": {"Fe 3d": 35, "Pd 4d": 21, "Au 5d": 9, "the rest": 35}, "states_at_the_fermi_level_per_eV_per_atom_of_its_element": {"Fe 3d": 0.7, "Pd 4d": 0.21, "Au 5d": 0.089}}, "ground_state": {"method": "r²SCAN", "program": "our DFT code", "energy_above_hull_meV_per_atom": 3, "magnetic_order": "antiferromagnetic", "kind_of_order_is_decided_in_this_method": false}, "notes_on_the_results": {"notes": ["Within 1.5 eV of the Fermi level the density of states, per eV and atom and averaged over about 0.1 eV, is highest (1.84) at the lower end of that range. Within 1.5 eV of the Fermi level it is lowest (0.38) at +0.10 eV.", "The remaining notes are on the crystal's structure and ground state.", "The magnetic order is undecided, since the lowest states are too close to rank with confidence."]}, "run_times": {"this_property": ["Our DFT code, r²SCAN single point with density of states (10 atoms, 432 k-points, 2,116-point k-mesh for the density of states, spin-polarised): 63 s on 16 vCPUs (Intel Xeon)."]}}